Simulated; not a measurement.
{"formula": "BaSr3Ti4O12", "space_group": "P4/mmm", "property": "shifts of the vibrations at Γ with pressure", "method": {"name": "harmonic modes at Γ, from force constants by perturbation theory in r²SCAN, in cells with 2% less and more volume, with the shape and atoms relaxed", "program": "The DFT code, with our own scripts for the modes and their slopes", "known_error": "In our tests on 14 insulators without moments, half of 62 measured slopes, all under 10 cm⁻¹ per GPa, were met within 0.4, and nine in ten within 1.1."}, "notes": ["A Grüneisen parameter is −d ln ν/d ln V, and a slope is that times the frequency over the bulk modulus, both at zero pressure and 0 K.", "A line whose frequency is imaginary or zero is given no shift.", "In our tests, two codes' Grüneisen parameters differed by up to 0.15 for lines above 170 cm⁻¹, and mostly by up to 0.4 for those from 90 to 150, and none under 90 was compared. For a line near 90 cm⁻¹ that pressure softens fast, they were −5.9 and −4.4.", "Polar modes are taken at their transverse frequencies.", "A negative frequency is an imaginary one.", "The remaining notes are on the crystal's structure and ground state.", "The gap in r²SCAN is typically 20 to 30% too narrow, by our tests."], "caution": "Some of these results are doubtful; see the notes after them.", "structure": {"cell": {"a": 3.929, "c": 15.716}, "sites": [["Ba", "1a", 0, 0, 0], ["Sr", "1b", 0, 0, 0.5], ["Sr", "2g", 0, 0, 0.2524], ["Ti", "2h", 0.5, 0.5, 0.1288], ["Ti", "2h", 0.5, 0.5, 0.3762], ["O", "1c", 0.5, 0.5, 0], ["O", "1d", 0.5, 0.5, 0.5], ["O", "2h", 0.5, 0.5, 0.2522], ["O", "4i", 0, 0.5, 0.1305], ["O", "4i", 0, 0.5, 0.3762]], "relaxed_in": "r²SCAN", "starting_structure": "a calculated one from the Materials Project"}, "values": {"highest_mode_slope_cm-1_per_GPa": null, "highest_mode_gruneisen_parameter": null, "least_gruneisen_parameter_of_modes_from_50_cm-1": null, "modes": [{"frequency_cm-1": -133, "symmetry": "A2u", "allowed_in": "infrared", "gruneisen_parameter": null, "slope_cm-1_per_GPa": null, "kinetic_energy_and_motion": "O 60%, Ti 37%; stretches Ti–O"}, {"frequency_cm-1": -128, "symmetry": "Eu", "allowed_in": "infrared", "gruneisen_parameter": null, "slope_cm-1_per_GPa": null, "kinetic_energy_and_motion": "O 61%, Ti 36%; stretches Ti–O"}, {"frequency_cm-1": -93, "symmetry": "Eg", "allowed_in": "Raman", "gruneisen_parameter": null, "slope_cm-1_per_GPa": null, "kinetic_energy_and_motion": "Ti 63%, O 30%; stretches Ti–O"}, {"frequency_cm-1": -74, "symmetry": "Eu", "allowed_in": "infrared", "gruneisen_parameter": null, "slope_cm-1_per_GPa": null, "kinetic_energy_and_motion": "Ti 71%, O 19%; stretches Ti–O"}, {"frequency_cm-1": -21, "symmetry": "Eg", "allowed_in": "Raman", "gruneisen_parameter": null, "slope_cm-1_per_GPa": null, "kinetic_energy_and_motion": "Ti 83%; stretches Ti–O"}, {"frequency_cm-1": 97, "symmetry": "Eu", "allowed_in": "infrared", "gruneisen_parameter": null, "slope_cm-1_per_GPa": null, "kinetic_energy_and_motion": "Ba 39%, O 35%, Sr 26%"}, {"frequency_cm-1": 99, "symmetry": "Eg", "allowed_in": "Raman", "gruneisen_parameter": null, "slope_cm-1_per_GPa": null, "kinetic_energy_and_motion": "Sr 67%, O 31%"}, {"frequency_cm-1": 109, "symmetry": "Eu", "allowed_in": "infrared", "gruneisen_parameter": null, "slope_cm-1_per_GPa": null, "kinetic_energy_and_motion": "Sr 85%"}, {"frequency_cm-1": 127, "symmetry": "A2u", "allowed_in": "infrared", "gruneisen_parameter": null, "slope_cm-1_per_GPa": null, "kinetic_energy_and_motion": "Ba 50%, Sr 38%"}, {"frequency_cm-1": 133, "symmetry": "A1g", "allowed_in": "Raman", "gruneisen_parameter": null, "slope_cm-1_per_GPa": null, "kinetic_energy_and_motion": "Sr 86%"}, {"frequency_cm-1": 155, "symmetry": "Eu", "allowed_in": "infrared", "gruneisen_parameter": null, "slope_cm-1_per_GPa": null, "kinetic_energy_and_motion": "Sr 41%, Ti 38%, O 20%"}, {"frequency_cm-1": 159, "symmetry": "Eg", "allowed_in": "Raman", "gruneisen_parameter": null, "slope_cm-1_per_GPa": null, "kinetic_energy_and_motion": "O 46%, Ti 32%, Sr 21%"}, {"frequency_cm-1": 162, "symmetry": "A2u", "allowed_in": "infrared", "gruneisen_parameter": null, "slope_cm-1_per_GPa": null, "kinetic_energy_and_motion": "Sr 39%, Ti 37%, O 15%"}, {"frequency_cm-1": 167, "symmetry": "A2u", "allowed_in": "infrared", "gruneisen_parameter": null, "slope_cm-1_per_GPa": null, "kinetic_energy_and_motion": "Sr 82%, Ba 16%"}, {"frequency_cm-1": 176, "symmetry": "Eu", "allowed_in": "infrared", "gruneisen_parameter": null, "slope_cm-1_per_GPa": null, "kinetic_energy_and_motion": "O 42%, Ti 27%, Ba 26%"}, {"frequency_cm-1": 184, "symmetry": "Eg", "allowed_in": "Raman", "gruneisen_parameter": null, "slope_cm-1_per_GPa": null, "kinetic_energy_and_motion": "O 81%, Ti 17%"}, {"frequency_cm-1": 221, "symmetry": "A1g", "allowed_in": "Raman", "gruneisen_parameter": null, "slope_cm-1_per_GPa": null, "kinetic_energy_and_motion": "Ti 53%, O 35%"}, {"frequency_cm-1": 236, "symmetry": "A2u", "allowed_in": "infrared", "gruneisen_parameter": null, "slope_cm-1_per_GPa": null, "kinetic_energy_and_motion": "Ti 51%, O 39%"}, {"frequency_cm-1": 257, "symmetry": "Eu", "allowed_in": "infrared", "gruneisen_parameter": null, "slope_cm-1_per_GPa": null, "kinetic_energy_and_motion": "O 100%"}, {"frequency_cm-1": 261, "symmetry": "B2u", "allowed_in": "neither Raman nor infrared", "gruneisen_parameter": null, "slope_cm-1_per_GPa": null, "kinetic_energy_and_motion": "O 100%"}, {"frequency_cm-1": 279, "symmetry": "A1g", "allowed_in": "Raman", "gruneisen_parameter": null, "slope_cm-1_per_GPa": null, "kinetic_energy_and_motion": "O 55%, Ti 45%"}, {"frequency_cm-1": 281, "symmetry": "B1g", "allowed_in": "Raman", "gruneisen_parameter": null, "slope_cm-1_per_GPa": null, "kinetic_energy_and_motion": "O 100%"}, {"frequency_cm-1": 285, "symmetry": "Eg", "allowed_in": "Raman", "gruneisen_parameter": null, "slope_cm-1_per_GPa": null, "kinetic_energy_and_motion": "O 100%"}, {"frequency_cm-1": 288, "symmetry": "B2u", "allowed_in": "neither Raman nor infrared", "gruneisen_parameter": null, "slope_cm-1_per_GPa": null, "kinetic_energy_and_motion": "O 100%"}, {"frequency_cm-1": 300, "symmetry": "Eu", "allowed_in": "infrared", "gruneisen_parameter": null, "slope_cm-1_per_GPa": null, "kinetic_energy_and_motion": "O 100%"}, {"frequency_cm-1": 306, "symmetry": "B1g", "allowed_in": "Raman", "gruneisen_parameter": null, "slope_cm-1_per_GPa": null, "kinetic_energy_and_motion": "O 100%"}, {"frequency_cm-1": 338, "symmetry": "Eu", "allowed_in": "infrared", "gruneisen_parameter": null, "slope_cm-1_per_GPa": null, "kinetic_energy_and_motion": "O 100%"}, {"frequency_cm-1": 482, "symmetry": "Eg", "allowed_in": "Raman", "gruneisen_parameter": null, "slope_cm-1_per_GPa": null, "kinetic_energy_and_motion": "O 99%; stretches Ti–O"}, {"frequency_cm-1": 496, "symmetry": "A2u", "allowed_in": "infrared", "gruneisen_parameter": null, "slope_cm-1_per_GPa": null, "kinetic_energy_and_motion": "O 86%"}, {"frequency_cm-1": 497, "symmetry": "Eu", "allowed_in": "infrared", "gruneisen_parameter": null, "slope_cm-1_per_GPa": null, "kinetic_energy_and_motion": "O 99%; stretches Ti–O"}, {"frequency_cm-1": 500, "symmetry": "A1g", "allowed_in": "Raman", "gruneisen_parameter": null, "slope_cm-1_per_GPa": null, "kinetic_energy_and_motion": "O 70%, Ti 30%"}, {"frequency_cm-1": 506, "symmetry": "Eg", "allowed_in": "Raman", "gruneisen_parameter": null, "slope_cm-1_per_GPa": null, "kinetic_energy_and_motion": "O 99%; stretches Ti–O"}, {"frequency_cm-1": 511, "symmetry": "A2u", "allowed_in": "infrared", "gruneisen_parameter": null, "slope_cm-1_per_GPa": null, "kinetic_energy_and_motion": "O 81%, Ti 19%"}, {"frequency_cm-1": 520, "symmetry": "Eu", "allowed_in": "infrared", "gruneisen_parameter": null, "slope_cm-1_per_GPa": null, "kinetic_energy_and_motion": "O 99%; stretches Ti–O"}, {"frequency_cm-1": 546, "symmetry": "A1g", "allowed_in": "Raman", "gruneisen_parameter": null, "slope_cm-1_per_GPa": null, "kinetic_energy_and_motion": "Ti 55%, O 45%"}, {"frequency_cm-1": 687, "symmetry": "A2u", "allowed_in": "infrared", "gruneisen_parameter": null, "slope_cm-1_per_GPa": null, "kinetic_energy_and_motion": "O 91%; stretches Ti–O"}, {"frequency_cm-1": 769, "symmetry": "A2u", "allowed_in": "infrared", "gruneisen_parameter": null, "slope_cm-1_per_GPa": null, "kinetic_energy_and_motion": "O 94%; stretches Ti–O"}, {"frequency_cm-1": 776, "symmetry": "A1g", "allowed_in": "Raman", "gruneisen_parameter": null, "slope_cm-1_per_GPa": null, "kinetic_energy_and_motion": "O 86%; stretches Ti–O"}], "bulk_modulus_GPa": 187, "percent_change_of_axes_for_1_percent_of_volume": {"a": 0.33, "c": 0.34}}, "ground_state": {"method": "r²SCAN", "program": "dft", "energy_above_hull_meV_per_atom": 4, "magnetic_order": "none"}, "notes_on_the_results": {"notes": ["An imaginary frequency means that in r²SCAN the crystal would distort along that vibration. Moving the atoms along the vibration at 133i cm⁻¹ would lower the space group to P4mm.", "No shift counts as a value, since the structure is unstable as calculated.", "Its harmonic spectrum, by frozen waves, has a mode of 133i cm⁻¹ at Γ, so the crystal may distort at 0 K, and all of this is for the undistorted structure."]}, "run_times": {"this_property": ["r²SCAN relaxation in a fixed cell, 5 runs (20 atoms, 196 k-points): from 10 s (3 steps) to 14 s (5 steps) on 16 vCPUs (AMD EPYC), summing to 57 s.", "r²SCAN DFPT Γ-point phonons with their ground state, 3 runs (20 atoms, 64 k-points): 36 to 60 s each on 16 vCPUs (AMD EPYC), summing to 2.4 min.", "Together these used 53 vCPU-minutes."]}}